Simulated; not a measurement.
{"formula": "LiZnP", "space_group": "F-43m", "property": "piezoelectric response", "method": {"name": "r²SCAN, from the Berry phases and stresses of strained cells, the Born charges and the vibrations at Γ, at 0 K", "program": "dft", "known_error": "In our tests of r²SCAN on three crystals like wurtzite, d₃₃ was 2 to 20% from the measured one, and a soft crystal's coefficients, or those whose electrons' and atoms' parts largely cancel, can be much further off."}, "notes": ["The coefficients are the independent ones of one domain, in Voigt's notation, with x along a and y in the plane of a and b. e is for a held strain, and d for a free crystal. Both change sign in the inverted crystal.", "The remaining notes are on the crystal's structure and ground state.", "The gap in r²SCAN is typically 20 to 30% too narrow, by our tests."], "caution": "Some of these results are doubtful; see the notes after them.", "values": {"largest_longitudinal_e_C_per_m2": 0.76, "largest_longitudinal_d_pC_per_N": 6.2, "largest_shear_d_pC_per_N": 10.7, "size_of_hydrostatic_d_pC_per_N": 0.0, "largest_longitudinal_g_mV_m_per_N": 46.6, "largest_thickness_coupling_k2_percent": 2.9, "largest_shear_thickness_coupling_k2_percent": 5.3, "largest_clamped_film_e31f_C_per_m2": 0.66, "largest_harvesting_figure_GPa": 3.4, "e_C_per_m2": {"e14": 0.66}, "d_pC_per_N": {"d14": 10.7}, "elastic_constants_GPa": {"C11": 139, "C12": 35.9, "C44": 61.4}}, "structure": {"cell": {"a": 5.705}, "sites": [["Li", "4a", 0, 0, 0], ["Zn", "4b", 0.5, 0.5, 0.5], ["P", "4c", 0.25, 0.25, 0.25]], "relaxed_in": "r²SCAN", "starting_structure": "a measured one from the Crystallography Open Database"}, "ground_state": {"method": "r²SCAN", "program": "dft", "energy_above_hull_meV_per_atom": 0, "magnetic_order": "none"}, "notes_on_the_results": {"notes": ["The longitudinal e is largest in size along [111], at +0.76 C/m². Of that, +0.53 comes from the electrons with the atoms held, and +0.23 from the atoms' shifts, to which the vibration at 377 cm⁻¹ (85% Li and 14% P, by kinetic energy) gives +0.39.", "A plate's most nearly longitudinal thickness vibration has a coupling k² of up to 2.9%, with the plate's normal along [111]. Along it, the static permittivity with the cell held is 14.2, and the stiffness against stretching is 152 GPa. A shear thickness vibration's k² is up to 5.3%, with the normal along [110]. Its motion is along (x, y, z) = (0.00, 0.00, 1.00), with an e of 0.66 C/m² in size and a stiffness at zero field of 61.4 GPa. The static permittivity along that normal is 14.2.", "In a film that its substrate holds in the plane, the transverse coefficient e₃₁,f, which is the charge on its faces for a stretch in the plane, is up to 0.66 C/m² in size, with the film's normal along [001]. With that normal, e₃₁,f is −0.66 C/m² for a stretch along (x, y, z) = (0.71, −0.71, 0.00), against +0.66 for one across that. Of the −0.66, −0.46 comes from the electrons with the atoms held, and −0.20 from the atoms' shifts, to which the vibration at 377 cm⁻¹ (85% Li and 14% P, by kinetic energy) gives −0.33. The harvesting figure e₃₁,f²/ε is up to 3.4 GPa, with the normal along [001], where the film's relative permittivity is 14.2.", "In size, the largest longitudinal d is 6.2 pC/N, along [111]. The largest voltage coefficient g of a plate with electrodes on its faces, which is d over the free crystal's permittivity, both along its normal, is 46.6 mV m/N, along [111]. The largest shear coefficient of any cut is 10.7 pC/N in size, with the field along [001], and the shear in the plane normal to the field. The crystal isn't polar, so an equal pressure on all sides gives no polarisation.", "A run warned that its k-mesh is coarse for the Berry phase, since the states at two neighbouring points overlap by only 0.76. So e and the figures that follow from it may be off, by an amount that we haven't tested.", "The remaining notes are on the crystal's structure and ground state.", "Learned potentials relaxed some other structures of this formula and put them higher, and DFT didn't calculate them, so one may still be lower."]}, "run_times": {"this_property": ["r²SCAN DFPT Γ-point phonons, permittivity and Born charges with their ground state (3 atoms, 7×7×7 k-mesh, further k-points of its own for the field's response): 7 s on 4 vCPUs (AMD EPYC 9R45).", "r²SCAN single point with Berry-phase polarisation, 3 runs (3 atoms, 6×6×6 k-mesh): 5 s each on 4 vCPUs (AMD EPYC), summing to 15 s.", "Together these used 88 vCPU-seconds."]}}